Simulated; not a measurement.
{"formula": "GdTaO4", "space_group": "P2/c", "property": "phonon spectrum", "method": {"name": "harmonic phonons by finite displacements in r²SCAN", "program": "The DFT code for the forces and phonopy 4.13 for the interpolation, with our own scripts for the force constants and sums", "known_error": "In our tests of r²SCAN on magnetic insulators, mostly with a U, the highest optical frequency at Γ, without any longitudinal shift, was typically 1% from the measured one and at worst 35% (17 crystals), and the entropy, which lacks the spins' part, up to 22% too low (4)."}, "notes": ["The force constants are from frozen waves at 12 distinct wavevectors, on a superlattice that is at least 10 Å across.", "The LO–TO splitting is from Born charges and ε∞ found by perturbation theory with PBEsol, on the crystal as relaxed in PBEsol, so the longitudinal modes and the highest frequency are less sure than the rest.", "The optical frequencies at Γ are without the shift of the longitudinal modes.", "The sums over the modes are given whether or not the crystal survives to each temperature, and leave out anharmonicity, thermal expansion and the spins' part.", "An instability between the calculated wavevectors could be missed, as could a weak one to a uniform strain.", "The Debye temperature is that of a Debye spectrum with the same mean frequency, and can lie far from the usual one, which rests on the sound waves.", "The dispersion's lines are in the reciprocal axes of the conventional cell, and run from Γ up to the wave that doubles the primitive cell. A point with * is interpolated, which is least sure for the lowest branches, and can make a real mode imaginary. At ζ = 0 the longitudinal modes have their shift for that direction.", "Wavevectors q are in the reciprocal axes of the conventional cell.", "The values leave out spin–orbit coupling.", "The remaining notes are on the crystal's structure and ground state.", "In a wide-gap oxide of Ti, V, Nb, Ta, Mo or W, the gap in r²SCAN is typically 0 to 15% below the measured edge of absorption, by our tests.", "r²SCAN can choose the wrong magnetic order, or give one to a crystal that really has none."], "structure": {"cell": {"a": 5.167, "b": 5.515, "c": 5.356, "beta": 96.67}, "sites": [["Gd", "2e", 0, 0.2342, 0.25], ["Ta", "2f", 0.5, 0.6913, 0.25], ["O", "4g", 0.2535, 0.0877, 0.604], ["O", "4g", 0.2713, 0.437, 0.9921]], "relaxed_in": "r²SCAN", "starting_structure": "a calculated one from the Materials Project"}, "values": {"has_imaginary_modes": false, "highest_frequency_cm-1": 822, "optical_frequencies_at_gamma_cm-1": [106, 111, 123, 139, 141, 146, 163, 175, 181, 201, 225, 263, 264, 272, 272, 297, 320, 335, 373, 403, 409, 412, 500, 501, 522, 533, 603, 645, 647, 653, 675, 791, 808], "highest_longitudinal_frequency_at_gamma_cm-1": 821, "frequencies_at_zone_boundary_cm-1": {"q = (0, 1/2, 0)": [66, 71, 85, 102, 106, 134, 137, 153, 158, 162, 170, 176, 226, 246, 261, 274, 290, 292, 318, 326, 335, 341, 431, 434, 452, 487, 493, 516, 522, 640, 653, 673, 677, 679, 819, 820], "q = (0, 0, 1/2)": [72, 72, 93, 93, 126, 126, 152, 152, 163, 163, 189, 189, 228, 228, 257, 257, 282, 282, 336, 336, 343, 343, 385, 385, 475, 475, 510, 510, 601, 601, 650, 650, 713, 713, 798, 798], "q = (1/2, 0, 0)": [76, 81, 91, 91, 122, 131, 153, 158, 159, 161, 176, 182, 220, 232, 246, 251, 262, 264, 332, 346, 363, 379, 404, 423, 468, 468, 495, 517, 577, 609, 618, 633, 652, 795, 809, 818], "q = (1/2, 1/2, 0)": [80, 85, 101, 109, 113, 129, 150, 152, 158, 160, 184, 189, 226, 241, 255, 263, 292, 310, 313, 344, 376, 390, 409, 427, 438, 447, 503, 511, 615, 616, 621, 622, 642, 768, 787, 816], "q = (1/2, 0, 1/2)": [85, 85, 102, 102, 123, 123, 133, 133, 182, 182, 188, 188, 236, 236, 258, 258, 294, 294, 334, 334, 358, 358, 395, 395, 464, 464, 512, 512, 584, 584, 626, 626, 722, 722, 803, 803], "q = (1/2, 1/2, 1/2)": [85, 85, 95, 95, 108, 108, 124, 124, 191, 191, 198, 198, 250, 250, 257, 257, 292, 292, 340, 340, 371, 371, 425, 425, 448, 448, 502, 502, 591, 591, 632, 632, 703, 703, 801, 801], "q = (0, 1/2, 1/2)": [99, 99, 102, 102, 130, 130, 143, 143, 168, 168, 182, 182, 242, 242, 273, 273, 301, 301, 317, 317, 358, 358, 424, 424, 449, 449, 496, 496, 564, 564, 645, 645, 712, 712, 815, 815]}, "dispersion_cm-1": {"(ζ, 0, 0)": {"ζ = 0": [0, 0, 0, 106, 111, 123, 139, 142, 146, 175, 181, 182, 225, 231, 263, 265, 272, 272, 320, 335, 358, 373, 407, 409, 412, 500, 501, 533, 552, 603, 645, 653, 675, 791, 795, 808], "ζ = 1/4": [45, 45, 92, 109, 113, 121, 130, 145, 152, 171, 178, 189, 222, 231, 258, 259, 268, 269, 314, 348, 362, 375, 405, 418, 427, 498, 500, 522, 564, 605, 634, 644, 661, 799, 801, 815], "ζ = 1/2": [76, 81, 91, 91, 122, 131, 153, 158, 159, 161, 176, 182, 220, 232, 246, 251, 262, 264, 332, 346, 363, 379, 404, 423, 468, 468, 495, 517, 577, 609, 618, 633, 652, 795, 809, 818]}, "(0, ζ, 0)": {"ζ = 0": [0, 0, 0, 106, 111, 123, 141, 146, 148, 163, 175, 181, 201, 225, 264, 272, 272, 283, 297, 323, 335, 403, 409, 412, 462, 500, 501, 522, 539, 645, 647, 653, 675, 695, 808, 821], "ζ = 1/4*": [39, 44, 68, 99, 119, 120, 143, 146, 153, 162, 177, 180, 215, 234, 269, 270, 276, 285, 306, 325, 332, 375, 418, 425, 459, 497, 504, 519, 524, 642, 651, 662, 674, 690, 812, 822], "ζ = 1/2": [66, 71, 85, 102, 106, 134, 137, 153, 158, 162, 170, 176, 226, 246, 261, 274, 290, 292, 318, 326, 335, 341, 431, 434, 452, 487, 493, 516, 522, 640, 653, 673, 677, 679, 819, 820]}, "(0, 0, ζ)": {"ζ = 0": [0, 0, 0, 106, 111, 123, 139, 146, 149, 165, 175, 181, 202, 225, 263, 264, 272, 272, 320, 335, 339, 373, 409, 412, 458, 500, 501, 533, 593, 603, 645, 653, 675, 724, 791, 808], "ζ = 1/4*": [42, 47, 88, 109, 112, 120, 132, 139, 162, 168, 183, 186, 212, 233, 249, 264, 272, 301, 304, 339, 345, 359, 396, 400, 464, 495, 505, 517, 595, 604, 647, 652, 690, 723, 793, 804], "ζ = 1/2": [72, 72, 93, 93, 126, 126, 152, 152, 163, 163, 189, 189, 228, 228, 257, 257, 282, 282, 336, 336, 343, 343, 385, 385, 475, 475, 510, 510, 601, 601, 650, 650, 713, 713, 798, 798]}}, "density_of_states": {"bin_width_cm-1": 50, "percent_of_modes": [1, 7, 14, 12, 6, 10, 7, 6, 6, 5, 5, 3, 7, 3, 2, 2, 5]}, "mean_frequency_cm-1": 355, "mean_frequency_by_element_cm-1": {"Gd": 139, "Ta": 186, "O": 451}, "debye_temperature_of_the_mean_frequency_K": 680, "widest_gap_cm-1": 0, "zero_point_energy_meV_per_atom": 66.0, "vibrational_free_energy_meV_per_atom": {"50 K": 66, "100 K": 64, "200 K": 54, "298 K": 37, "600 K": -52, "1000 K": -226}, "vibrational_entropy_J_per_K_mol_atoms": {"50 K": 1.4, "100 K": 5.3, "200 K": 13.5, "298 K": 20.4, "600 K": 35.4, "1000 K": 47.5}, "isochoric_heat_capacity_J_per_K_mol_atoms": {"50 K": 3.3, "100 K": 8.4, "200 K": 15.3, "298 K": 19.1, "600 K": 23.1, "1000 K": 24.2}, "isochoric_specific_heat_at_298_K_J_per_g_K": 0.285, "mean_on_site_force_constant_N_per_m": {"Gd": 216, "Ta": 583, "O": 226}, "rms_displacement_along_one_axis_at_298_K_Å": {"Gd": 0.063, "Ta": 0.057, "O": 0.078}, "rms_displacement_along_one_axis_at_0_K_Å": {"Gd": 0.03, "Ta": 0.027, "O": 0.054}, "rms_displacement_by_axis_at_298_K_Å": {"Gd": {"a": 0.063, "b": 0.064, "c": 0.062}, "Ta": {"a": 0.058, "b": 0.059, "c": 0.052}, "O": {"a": 0.077, "b": 0.078, "c": 0.078}}}, "ground_state": {"method": "r²SCAN", "program": "dft", "energy_above_hull_meV_per_atom": 0, "magnetic_order": "antiferromagnetic"}, "notes_on_the_results": {"notes": ["The zone's boundary is listed only where a wave doubles the cell. The softest mode there has 48% of its kinetic energy on Gd and 46% on Ta.", "The spectrum has no gap wider than 6 cm⁻¹.", "The forces are those of its calculated antiferromagnetic order at 0 K."]}, "run_times": {"this_property": ["r²SCAN single point, 21 runs (12 atoms, 64 k-points, spin-polarised): 16 to 35 s each on 4 vCPUs (AMD EPYC), summing to 9.1 min.", "r²SCAN single point, 102 runs (spin-polarised): from 13 s (24 atoms, 32 k-points) to 88 s (48 atoms, 16 k-points) on 16 vCPUs, summing to 59 min.", "PBEsol single point, 2 runs (12 atoms, spin-polarised): 18 s (60 k-points) and 46 s (280 k-points) on 4 vCPUs (AMD EPYC).", "PBEsol relaxation (12 atoms, 60 k-points, spin-polarised, 7 steps): 28 s on 4 vCPUs (AMD EPYC).", "PBEsol single point with band energies, 3 runs (12 atoms, 280 k-points, spin-polarised): from 9 s (bands at 10 k-points) to 24 s (bands at 148 k-points) on 16 vCPUs (AMD EPYC), summing to 49 s.", "PBEsol DFPT permittivity and Born charges with their ground state (12 atoms, 72 k-points, 288-point k-mesh for the field's response in a reduced basis, 8×8×8 k-mesh for the sum of the electric susceptibility, spin-polarised): 1.8 min on 16 vCPUs (AMD EPYC).", "phonopy, phonon spectrum and thermal properties from given force constants (12 atoms): 10 s on 4 vCPUs (Intel Xeon).", "phonopy, phonon density of states from given force constants (12 atoms): 3 s on 4 vCPUs (Intel Xeon).", "phonopy, phonon dispersion from given force constants (12 atoms): 2 s on 4 vCPUs (AMD EPYC).", "Together these used 17 vCPU-hours."]}}